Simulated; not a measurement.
{"material": "amorphous SiO₂/largely crystalline HfO₂ with an oxide layer of 75% Pb and 25% Sr", "family": "dipole layers between amorphous silica and largely crystalline hafnia", "design": {"dopant": "Pb", "codopant": "Sr", "share": 25}, "added_cations_1e14_per_cm2": {"Pb": 5.44, "Sr": 1.81}, "method": "Learned potentials made this structure. NEP89 quenched the two films, and PET-MAD relaxed them, and then, with every mass set to 25 u, melted the middle of the stack at 5000 K, held it at 3200 K for 4.5 ps, cooled it to 1400 K in 9 ps and then to 100 K, and relaxed it. r²SCAN at 500 eV (PAW, Γ point, dipole correction) then relaxed it for up to 12 steps, towards 0.12 eV/Å. Atoms tagged 0 stayed where the potentials put them, and those tagged 2 moved as one body. The undoped stacks' and crystalline oxides' values were calculated beforehand in the DFT code, with the same PAW files. A threshold shift is the vacuum step of a blank, which is the same stack with a layer of HfO₂, less this stack's.", "check_against_measurements": "This method missed its check: for six elements, differences between mean shifts were 0.32 V off, where 0.25 was allowed and predicting no change gives 0.44. That supports a large change's direction, and not its size. The other quantities are unchecked. No measured shift was compared for Pb. Measured with Sr alone, in other stacks: the most negative of five caps of unknown dose (Kirsch et al., Applied Physics Letters, 2008), whose shifts were 0.25 to 0.6 V in size (Sivasubramani et al., VLSI Symposium 2007).", "limits": "There is no silicon channel, gate metal or fixed charge, and the layer was put at the interface by hand. The potentials have no explicit long-range electrostatics. PET-MAD's energies favour large dipoles more than r²SCAN's do, so it probably exaggerates differences between layers. The slab's free faces can set its gap. The melt's height is fixed by an assumed volume for each oxide, which the added thickness mostly repeats.", "note": "This is one small glass. Its step scatters from glass to glass by 0.6 to 1.2 V, depending on the layer, so only the mean of many is a prediction. A state's shares are as the DFT code divides it among the atoms, and another division would give other shares.", "zero_of_the_shifts": "The blank only adds HfO₂ to HfO₂, which should shift nothing, yet its vacuum step lies 0.26 ± 0.05 V from that of the stack with no layer, for an unknown cause. So the zero of these shifts is unsure by about that much, and those from the blank were mostly more negative than the measured ones.", "threshold_shift_of_all_cells_V": {"mean": -1.01, "standard_error": 0.082, "cells": 128, "mean_from_the_stack_with_no_layer": -0.745}, "r2SCAN": {"vacuum_step_hafnia_less_silica_eV": -0.247, "slab_gap_eV": 3.254, "highest_filled_state_shares": {"Si": 0.01, "O": 0.75, "Hf": 0.04, "Pb": 0.21, "Sr": 0.0}, "lowest_empty_state_shares": {"Si": 0.07, "O": 0.47, "Hf": 0.0, "Pb": 0.45, "Sr": 0.0}, "threshold_shift_V": -1.775, "largest_force_left_eV_per_angstrom": 0.088, "dopants": {"Pb": {"effective_coordination_number": 3.71, "oxygen_bond_angstrom": 2.366, "share_of_its_oxygens_on_Si": 0.65, "share_of_its_oxygens_on_Hf": 0.45}, "Sr": {"effective_coordination_number": 5.14, "oxygen_bond_angstrom": 2.523, "share_of_its_oxygens_on_Si": 0.73, "share_of_its_oxygens_on_Hf": 0.55}}, "Si_O_Si_bridges": 38, "oxygens_on_one_Si": 20, "O_O_bonds": 0}, "structure_from_the_learned_potentials": {"cell_angstrom": [10.5, 10.5, 30.0], "elements": "Si O Si O Si O Si Si O O O Si O Si O O O Si O O O O Si O Si O O O O Si O O O O O O Si Si Si Si Si O O O O O Si O O O O O O O O O Si O O O Si Si O O O Si O Si O O Si Si O O Hf Hf O O Hf O Hf O O O O Hf Hf O Hf O Hf O O Hf O O O O O Hf O Hf O O O O Hf O O O O Hf O O Hf O O Hf Hf O O Hf O Hf Hf O Hf O O O Hf O O O Hf O O O O O O Hf Hf O O O O Pb O O Pb Pb O Pb Sr O O Pb Pb Sr", "tags": "0101000011111101111111011001100100101110100001111000001000010100110100101212211221211221122211122111212111112212111122111222121212212212221212221111111111111111", "positions_angstrom": [[3.743, 9.258, 7.462], [3.537, 1.875, 10.948], [0.996, 9.025, 6.62], [7.475, 3.855, 12.716], [5.669, 6.847, 7.628], [3.729, 0.395, 7.675], [1.188, 6.043, 6.301], [9.689, 3.949, 6.07], [8.857, 9.471, 12.839], [2.916, 3.053, 13.629], [7.297, 10.25, 14.947], [8.676, 1.385, 9.534], [2.988, 4.503, 15.795], [1.879, 5.344, 10.58], [6.398, 7.084, 9.053], [6.543, 9.984, 11.687], [3.356, 10.465, 13.048], [8.552, 0.081, 13.998], [0.472, 4.639, 10.055], [8.874, 0.112, 10.502], [8.21, 3.411, 15.226], [3.194, 4.42, 10.183], [3.985, 4.706, 6.422], [8.378, 1.54, 13.323], [0.365, 9.739, 15.759], [5.349, 4.508, 5.496], [6.988, 3.467, 7.33], [8.348, 2.809, 10.369], [1.689, 9.486, 14.828], [10.188, 5.199, 8.735], [9.614, 4.097, 7.697], [4.384, 9.555, 15.278], [8.946, 6.193, 9.02], [3.477, 3.138, 6.661], [1.904, 5.564, 12.167], [4.702, 2.614, 8.742], [7.499, 2.785, 13.938], [5.525, 8.293, 19.875], [4.233, 3.126, 10.207], [4.295, 1.884, 7.358], [7.247, 3.805, 11.121], [2.595, 9.152, 6.313], [4.532, 5.652, 7.673], [8.241, 4.316, 5.364], [0.747, 9.041, 8.231], [1.751, 6.89, 10.006], [2.764, 2.966, 15.216], [8.898, 6.932, 18.558], [8.163, 8.001, 10.782], [8.18, 1.117, 6.326], [0.695, 7.567, 5.954], [9.844, 1.242, 8.335], [0.072, 10.287, 6.132], [0.232, 5.026, 5.483], [1.507, 9.261, 10.856], [2.716, 5.594, 5.897], [6.854, 4.629, 6.179], [5.634, 1.477, 6.546], [7.288, 1.22, 8.737], [5.656, 3.492, 10.912], [9.772, 1.103, 6.684], [8.031, 9.525, 11.409], [5.046, 8.304, 7.125], [3.22, 8.6, 8.855], [7.381, 5.384, 10.78], [7.716, 6.7, 9.924], [6.85, 6.189, 6.689], [1.708, 8.464, 9.484], [0.929, 5.877, 7.912], [10.278, 2.436, 5.886], [3.215, 9.303, 14.209], [7.044, 1.832, 7.241], [5.998, 2.256, 14.248], [3.087, 3.061, 22.623], [5.535, 0.723, 15.431], [1.838, 6.553, 24.209], [5.941, 4.808, 24.633], [9.031, 2.957, 19.128], [2.74, 10.056, 20.568], [0.692, 4.804, 24.636], [1.839, 3.056, 24.209], [7.012, 1.066, 20.393], [8.336, 3.055, 22.624], [3.188, 10.297, 18.643], [3.682, 1.748, 15.889], [9.75, 8.303, 23.105], [7.088, 3.056, 24.21], [4.783, 6.923, 19.351], [3.34, 3.086, 20.37], [0.694, 8.304, 24.63], [4.501, 8.308, 23.105], [5.615, 10.057, 22.82], [7.053, 5.136, 20.246], [5.54, 5.004, 18.831], [1.754, 1.498, 20.53], [0.694, 1.306, 24.632], [8.335, 6.559, 22.623], [5.771, 9.461, 18.792], [3.175, 7.824, 13.522], [2.802, 6.209, 20.229], [3.134, 4.809, 24.582], [7.676, 3.119, 20.509], [0.364, 6.552, 22.82], [10.054, 8.423, 16.144], [9.528, 4.679, 20.992], [1.197, 2.864, 18.425], [8.423, 10.096, 20.471], [6.473, 5.281, 17.212], [0.366, 3.056, 22.819], [3.085, 10.055, 22.622], [5.948, 3.065, 19.421], [9.751, 4.804, 23.106], [3.809, 2.222, 18.565], [9.59, 1.292, 21.015], [0.248, 2.947, 20.293], [6.174, 1.091, 17.204], [8.385, 1.309, 24.581], [1.837, 10.054, 24.207], [2.371, 1.313, 17.528], [8.784, 10.029, 18.563], [2.054, 8.154, 20.455], [9.751, 1.306, 23.106], [5.943, 1.306, 24.635], [7.087, 6.557, 24.208], [5.415, 1.002, 19.054], [3.136, 8.306, 24.58], [8.504, 6.546, 20.437], [3.135, 1.308, 24.575], [4.47, 8.801, 20.987], [8.382, 4.807, 24.578], [4.501, 4.807, 23.106], [1.595, 6.284, 18.549], [8.386, 8.306, 24.582], [8.335, 10.057, 22.624], [1.636, 4.632, 17.418], [5.615, 3.056, 22.821], [3.086, 6.556, 22.623], [5.944, 8.309, 24.632], [4.288, 1.224, 20.933], [0.362, 10.055, 22.82], [1.716, 4.385, 20.621], [4.503, 1.306, 23.104], [7.089, 10.056, 24.211], [5.614, 6.558, 22.818], [0.802, 0.109, 17.058], [9.548, 8.343, 20.966], [10.32, 4.732, 16.82], [4.45, 10.102, 11.017], [4.303, 4.799, 21.027], [3.49, 4.696, 18.727], [8.406, 5.586, 16.02], [0.361, 8.244, 18.568], [7.035, 8.099, 20.47], [7.732, 8.678, 17.19], [9.543, 2.222, 16.853], [9.895, 0.261, 14.912], [1.389, 2.53, 15.94], [1.832, 1.535, 12.364], [1.008, 7.766, 12.576], [3.781, 5.413, 13.612]]}, "structure_after_r2SCAN": {"cell_angstrom": [10.5, 10.5, 30.0], "elements": "Si O Si O Si O Si Si O O O Si O Si O O O Si O O O O Si O Si O O O O Si O O O O O O Si Si Si Si Si O O O O O Si O O O O O O O O O Si O O O Si Si O O O Si O Si O O Si Si O O Hf Hf O O Hf O Hf O O O O Hf Hf O Hf O Hf O O Hf O O O O O Hf O Hf O O O O Hf O O O O Hf O O Hf O O Hf Hf O O Hf O Hf Hf O Hf O O O Hf O O O Hf O O O O O O Hf Hf O O O O Pb O O Pb Pb O Pb Sr O O Pb Pb Sr", "tags": "0101000011111101111111011001100100101110100001111000001000010100110100101212211221211221122211122111212111112212111122111222121212212212221212221111111111111111", "positions_angstrom": [[3.743, 9.258, 7.462], [3.597, 1.949, 11.004], [0.996, 9.025, 6.62], [7.525, 3.737, 12.738], [5.669, 6.847, 7.628], [3.729, 0.395, 7.675], [1.188, 6.043, 6.301], [9.689, 3.949, 6.07], [8.969, 9.416, 12.813], [3.037, 2.962, 13.746], [7.412, 10.097, 14.923], [8.677, 1.404, 9.538], [3.187, 4.386, 15.907], [1.888, 5.346, 10.581], [6.398, 7.084, 9.053], [6.597, 9.978, 11.74], [3.516, 10.427, 12.987], [8.686, -0.024, 14.03], [0.48, 4.642, 10.046], [8.885, 0.145, 10.513], [8.45, 3.292, 15.237], [3.208, 4.45, 10.12], [3.985, 4.706, 6.422], [8.533, 1.44, 13.355], [0.556, 9.6, 15.77], [5.349, 4.508, 5.496], [6.988, 3.467, 7.33], [8.369, 2.843, 10.34], [1.795, 9.467, 14.691], [10.188, 5.199, 8.735], [9.614, 4.097, 7.697], [4.479, 9.484, 15.245], [8.946, 6.193, 9.02], [3.477, 3.138, 6.661], [1.937, 5.509, 12.167], [4.702, 2.614, 8.742], [7.665, 2.686, 13.983], [5.824, 8.055, 20.0], [4.262, 3.174, 10.203], [4.295, 1.884, 7.358], [7.289, 3.825, 11.15], [2.595, 9.152, 6.313], [4.532, 5.652, 7.673], [8.241, 4.316, 5.364], [0.747, 9.041, 8.231], [1.74, 6.903, 10.027], [2.967, 2.845, 15.339], [9.166, 6.765, 18.67], [8.182, 8.036, 10.736], [8.18, 1.117, 6.326], [0.695, 7.567, 5.954], [9.844, 1.242, 8.335], [0.072, 10.287, 6.132], [0.232, 5.026, 5.483], [1.53, 9.291, 10.858], [2.716, 5.594, 5.897], [6.854, 4.629, 6.179], [5.634, 1.477, 6.546], [7.288, 1.22, 8.737], [5.697, 3.576, 10.865], [9.772, 1.103, 6.684], [8.083, 9.532, 11.423], [5.046, 8.304, 7.125], [3.22, 8.6, 8.855], [7.449, 5.424, 10.87], [7.726, 6.71, 9.937], [6.85, 6.189, 6.689], [1.712, 8.477, 9.499], [0.929, 5.877, 7.912], [10.278, 2.436, 5.886], [3.345, 9.257, 14.136], [7.044, 1.832, 7.241], [6.188, 2.141, 14.366], [3.396, 2.813, 22.743], [5.721, 0.582, 15.511], [2.147, 6.305, 24.33], [6.25, 4.559, 24.754], [9.288, 2.71, 19.268], [3.033, 9.827, 20.694], [1.0, 4.556, 24.756], [2.147, 2.807, 24.33], [7.304, 0.82, 20.489], [8.645, 2.806, 22.744], [3.442, 10.083, 18.749], [3.896, 1.627, 15.983], [10.059, 8.055, 23.226], [7.397, 2.807, 24.33], [5.086, 6.686, 19.477], [3.646, 2.845, 20.5], [1.003, 8.056, 24.75], [4.809, 8.059, 23.225], [5.924, 9.809, 22.94], [7.35, 4.899, 20.364], [5.822, 4.763, 18.974], [2.044, 1.263, 20.647], [1.002, 1.058, 24.753], [8.644, 6.31, 22.743], [6.068, 9.221, 18.911], [3.274, 7.785, 13.443], [3.084, 5.971, 20.363], [3.443, 4.561, 24.702], [7.944, 2.882, 20.652], [0.673, 6.304, 22.94], [10.341, 8.235, 16.16], [9.828, 4.444, 21.108], [1.443, 2.637, 18.552], [8.722, 9.865, 20.6], [6.832, 5.009, 17.391], [0.675, 2.808, 22.94], [3.394, 9.806, 22.742], [6.185, 2.825, 19.593], [10.06, 4.555, 23.227], [4.078, 1.991, 18.673], [9.886, 1.037, 21.138], [0.53, 2.706, 20.424], [6.389, 0.872, 17.286], [8.694, 1.061, 24.701], [2.146, 9.806, 24.327], [2.622, 1.116, 17.654], [9.104, 9.819, 18.692], [2.357, 7.929, 20.574], [10.06, 1.058, 23.226], [6.252, 1.057, 24.755], [7.396, 6.308, 24.329], [5.695, 0.767, 19.166], [3.444, 8.057, 24.7], [8.801, 6.31, 20.554], [3.444, 1.059, 24.695], [4.773, 8.573, 21.106], [8.691, 4.558, 24.698], [4.809, 4.559, 23.226], [1.823, 6.049, 18.723], [8.695, 8.058, 24.702], [8.644, 9.809, 22.744], [1.872, 4.424, 17.568], [5.923, 2.808, 22.941], [3.394, 6.308, 22.743], [6.252, 8.06, 24.753], [4.583, 0.961, 21.041], [0.671, 9.806, 22.94], [2.013, 4.132, 20.745], [4.812, 1.057, 23.224], [7.398, 9.808, 24.331], [5.923, 6.31, 22.939], [1.077, -0.077, 17.061], [9.854, 8.104, 21.075], [10.545, 4.552, 16.974], [4.554, 10.189, 10.955], [4.602, 4.566, 21.14], [3.761, 4.47, 18.839], [8.664, 5.421, 16.148], [0.666, 8.052, 18.658], [7.325, 7.852, 20.608], [8.03, 8.473, 17.337], [9.753, 2.084, 16.954], [9.994, 0.11, 15.004], [1.61, 2.413, 16.093], [1.926, 1.506, 12.454], [1.067, 7.767, 12.583], [3.776, 5.369, 13.68]]}, "run_times": ["melt and quench of 2 cells with the learned potential PET-MAD, 64 runs (160 atoms): 2,044 to 4,398 s each on 4 vCPUs (AMD EPYC, Intel Xeon).", "r²SCAN relaxation, 128 runs (160 atoms): 132 to 1,260 s each on 16 vCPUs (AMD EPYC, Intel Xeon).", "HSE06 single point, 4 runs (160 atoms): 402 to 963 s each on 16 vCPUs (AMD EPYC, Intel Xeon)."]}